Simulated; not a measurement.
{"material": "amorphous Ta₀.₉Si₀.₁O₂.₄₅ on InGaAs₂", "family": "amorphous insulators on silicon, germanium and other cubic channels", "design": {"channel": "InGaAs2", "host": "Ta", "guest": "Si", "share": 0.1, "nitrogen": 0}, "what": "one periodic stack of amorphous Ta₀.₉Si₀.₁O₂.₄₅ and InGaAs₂(001), with two interfaces", "formula": "Ga24In24Ta36As40O110Si4", "method": "A stack is periodic, with two abrupt interfaces on InGaAs₂(001), and has no native oxide, interlayer, hydrogen or fixed charge. Both of the channel's faces end in Ga and In. The insulator has just enough extra anions to take the electrons of the faces' cut bonds. The channel is an unstrained, ordered cell of eight atoms, and not a random alloy. The insulator was melted and quenched between the faces by the learned potential PET-MAD, with every mass set to 25 u, under restraints that keep the channel whole, its back bonds free of anions, the anions apart and the film unpolarised. Then r²SCAN relaxed it for up to about eight steps at one k-point, with the channel's inner planes held, and lined up the two sides by the potentials at their atoms. The insulator's edges are medians over 6 cells of the glass alone, which PET-MAD quenched and r²SCAN relaxed. They are from PBE0 with 1/ε∞ of exact exchange, in one snapshot of PET-MAD's zero-point and 300 K vibrations. The channel's edges are HSE06's at r²SCAN's lattice, with the valence edge raised as spin–orbit coupling raises r²SCAN's. The code is our DFT code, but for the channel's lattice and spin–orbit shift and the glass's ε∞, which are VASP's.", "check_against_measurements": {"summary": "This method failed its check, against internal photoemission from one group on 12 channels and photoemission from seven groups on silicon. Between channels, a change in the insulator's conduction edge over the channel's valence edge was 0.68 eV off (root mean square), where 0.5 was allowed and predicting no change gives 0.70. A change of insulator was 0.69 eV off for electrons, against 0.64, and 0.87 for holes, against 0.92. Without silica, both were about twice as far off as predicting no change. Against internal photoemission, the conduction edges of insulators other than silica lay 0.5 eV too low on silicon, on average, and 0.5 eV too high on germanium. Barriers for holes were 0.7 eV too high on average, and Al₂O₃'s and HfO₂'s on silicon 0.9 to 2.3 eV too high. Nine of the alloy channels weren't compared, SiGe among them. The channel's gap, which the barrier for electrons subtracts, is unchecked, as are the density, the permittivity and the bonds.", "properties": {}}, "caveats": ["The potential feels no long-range field, and it sets where the ions near the interface end up, and so the interface's dipole. Melting eight pairs again in r²SCAN moved their mean barriers by up to 0.7 eV, and the standard errors leave that out.", "A stack has a gap if r²SCAN gives it over 0.3 eV at its one k-point. The others are averaged in, and the mean is unsound if they are the majority.", "By our own rule, a cell is partly crystallised if its cations' strongest Bragg peak is over half a perfect crystal's. Glassy ones have 0.15 to 0.4 of it, and some lie between.", "The hybrid's gaps of these glasses can miss those of real films by about 2 eV either way. Silica's is 9.9 eV against a measured 8.9 (Afanas'ev and Stesmans, 2000)."], "this_stack": {"electron_barrier_ev": 1.979, "hole_barrier_ev": 3.29, "r2scan_gap_at_one_k_point_ev": 1.375}, "mean_of_all_stacks": {"electron_barrier_ev": 1.94, "hole_barrier_ev": 3.328, "percent_with_a_gap": 100.0}, "partly_crystallised": false, "strongest_bragg_peak_of_the_cations": 0.217, "mean_atom_of_the_channel_faces": {"bonds_to_insulator_anions": 2.375, "bonds_to_insulator_cations": 0.0, "bonds_along_the_face": 0.0, "share_with_under_four_bonds": 0.0}, "largest_force_left_ev_angstrom": 0.505, "quench_ps": 13.8, "structure_from_learned_potential": {"lattice_angstrom": [[11.782, 0.0, 0.0], [0.0, 11.782, 0.0], [0.0, 0.0, 33.76]], "sites_fractional": [["Ga", 0.992, 0.9828, 0.4306], ["In", 0.2744, 0.2796, 0.4362], ["Ga", 0.0245, 0.5345, 0.4214], ["In", 0.2632, 0.7447, 0.4157], ["Ga", 0.465, 0.0846, 0.4595], ["In", 0.7236, 0.246, 0.4347], ["Ga", 0.5485, 0.51, 0.4482], ["In", 0.7477, 0.7556, 0.4367], ["As", 0.113, 0.3691, 0.3924], ["As", 0.3949, 0.1388, 0.392], ["As", 0.1132, 0.8763, 0.3853], ["As", 0.4091, 0.6067, 0.3908], ["As", 0.6084, 0.381, 0.391], ["As", 0.872, 0.1194, 0.3948], ["As", 0.6007, 0.8804, 0.3991], ["As", 0.8844, 0.6435, 0.3868], ["Ga", 0.9932, 0.2451, 0.3495], ["In", 0.2576, 0.0082, 0.3493], ["Ga", 0.0023, 0.7539, 0.3438], ["In", 0.2532, 0.499, 0.3492], ["Ga", 0.5032, 0.2541, 0.3468], ["In", 0.739, 0.9871, 0.3509], ["Ga", 0.5076, 0.7509, 0.3503], ["In", 0.7515, 0.5022, 0.3489], ["As", 0.1151, 0.125, 0.3054], ["As", 0.385, 0.375, 0.3054], ["As", 0.1151, 0.625, 0.3054], ["As", 0.385, 0.875, 0.3054], ["As", 0.6151, 0.125, 0.3054], ["As", 0.885, 0.375, 0.3054], ["As", 0.6151, 0.625, 0.3054], ["As", 0.885, 0.875, 0.3054], ["Ga", 0.0, 0.0, 0.2617], ["In", 0.25, 0.25, 0.2617], ["Ga", 0.0, 0.5, 0.2617], ["In", 0.25, 0.75, 0.2617], ["Ga", 0.5, 0.0, 0.2617], ["In", 0.75, 0.25, 0.2617], ["Ga", 0.5, 0.5, 0.2617], ["In", 0.75, 0.75, 0.2617], ["As", 0.1151, 0.375, 0.2181], ["As", 0.385, 0.125, 0.2181], ["As", 0.1151, 0.875, 0.2181], ["As", 0.385, 0.625, 0.2181], ["As", 0.6151, 0.375, 0.2181], ["As", 0.885, 0.125, 0.2181], ["As", 0.6151, 0.875, 0.2181], ["As", 0.885, 0.625, 0.2181], ["Ga", 0.0, 0.25, 0.1745], ["In", 0.25, 0.0, 0.1745], ["Ga", 0.0, 0.75, 0.1745], ["In", 0.25, 0.5, 0.1745], ["Ga", 0.5, 0.25, 0.1745], ["In", 0.75, 0.0, 0.1745], ["Ga", 0.5, 0.75, 0.1745], ["In", 0.75, 0.5, 0.1745], ["As", 0.1151, 0.125, 0.1309], ["As", 0.385, 0.375, 0.1309], ["As", 0.1151, 0.625, 0.1309], ["As", 0.385, 0.875, 0.1309], ["As", 0.6151, 0.125, 0.1309], ["As", 0.885, 0.375, 0.1309], ["As", 0.6151, 0.625, 0.1309], ["As", 0.885, 0.875, 0.1309], ["Ga", 0.9916, 0.0077, 0.0907], ["In", 0.2492, 0.2547, 0.0886], ["Ga", 0.9956, 0.5046, 0.0887], ["In", 0.2463, 0.755, 0.0863], ["Ga", 0.502, 0.9978, 0.0876], ["In", 0.7415, 0.2568, 0.0858], ["Ga", 0.4969, 0.502, 0.0855], ["In", 0.7477, 0.7504, 0.0834], ["As", 0.1036, 0.3728, 0.0466], ["As", 0.3961, 0.135, 0.046], ["As", 0.1046, 0.8902, 0.0484], ["As", 0.3781, 0.6257, 0.0416], ["As", 0.616, 0.3864, 0.0384], ["As", 0.8701, 0.1158, 0.0465], ["As", 0.6161, 0.8882, 0.0391], ["As", 0.895, 0.6264, 0.0411], ["Ga", 0.9773, 0.2504, 0.0063], ["In", 0.2139, 0.0582, 0.0131], ["Ga", 0.9748, 0.7927, 0.9977], ["In", 0.2269, 0.5004, 0.0022], ["Ga", 0.537, 0.2248, 0.9987], ["In", 0.7672, 0.0004, 0.9861], ["Ga", 0.4874, 0.7651, 0.0004], ["In", 0.7849, 0.4818, 0.9945], ["O", 0.0022, 0.9555, 0.8092], ["O", 0.2147, 0.9054, 0.8394], ["Ta", 0.9211, 0.6644, 0.849], ["Ta", 0.2301, 0.3801, 0.7792], ["O", 0.7503, 0.1788, 0.6541], ["O", 0.8337, 0.135, 0.7944], ["O", 0.8036, 0.8117, 0.8118], ["O", 0.2024, 0.3323, 0.5788], ["Ta", 0.9546, 0.5788, 0.6605], ["O", 0.6999, 0.9257, 0.9268], ["O", 0.3247, 0.4099, 0.9637], ["O", 0.6104, 0.1087, 0.8276], ["O", 0.7787, 0.0959, 0.5791], ["Ta", 0.7423, 0.5309, 0.5929], ["O", 0.6596, 0.1571, 0.9042], ["O", 0.2114, 0.3466, 0.832], ["O", 0.8454, 0.7441, 0.8894], ["O", 0.5925, 0.3412, 0.7938], ["O", 0.177, 0.2648, 0.5055], ["O", 0.9835, 0.6131, 0.796], ["O", 0.8009, 0.9503, 0.6707], ["Ta", 0.3651, 0.8704, 0.5052], ["Ta", 0.4928, 0.7586, 0.7367], ["Ta", 0.1098, 0.4768, 0.9068], ["O", 0.0798, 0.903, 0.9069], ["O", 0.8752, 0.1159, 0.9422], ["O", 0.3172, 0.4133, 0.4735], ["O", 0.9683, 0.2206, 0.5904], ["O", 0.3731, 0.3371, 0.7704], ["Ta", 0.0779, 0.6607, 0.7564], ["Ta", 0.8625, 0.2571, 0.8297], ["Ta", 0.1443, 0.2044, 0.8577], ["O", 0.1463, 0.7987, 0.7692], ["O", 0.8263, 0.7759, 0.9747], ["Ta", 0.1778, 0.1035, 0.5035], ["O", 0.6031, 0.8669, 0.8535], ["O", 0.4944, 0.6297, 0.4805], ["O", 0.6727, 0.3793, 0.9393], ["Ta", 0.6727, 0.4784, 0.8043], ["Ta", 0.6267, 0.5174, 0.9095], ["O", 0.7976, 0.4974, 0.5384], ["O", 0.6421, 0.265, 0.5452], ["O", 0.1251, 0.2336, 0.657], ["O", 0.2551, 0.1625, 0.8988], ["O", 0.9506, 0.1553, 0.7005], ["O", 0.9693, 0.543, 0.4747], ["O", 0.355, 0.8137, 0.9745], ["Ta", 0.7102, 0.2312, 0.5948], ["O", 0.8238, 0.9609, 0.7435], ["O", 0.8063, 0.7242, 0.4954], ["Ta", 0.6055, 0.2336, 0.6787], ["O", 0.0359, 0.1118, 0.8853], ["O", 0.4798, 0.0375, 0.8911], ["Ta", 0.6601, 0.5478, 0.6967], ["O", 0.9867, 0.5438, 0.8774], ["O", 0.9856, 0.9861, 0.6179], ["Ta", 0.6575, 0.7366, 0.827], ["O", 0.4429, 0.7724, 0.5444], ["O", 0.5215, 0.6232, 0.7061], ["O", 0.4202, 0.2905, 0.5306], ["O", 0.3672, 0.7244, 0.7594], ["Si", 0.5469, 0.2947, 0.5115], ["O", 0.7769, 0.6063, 0.827], ["O", 0.0187, 0.7465, 0.5156], ["Ta", 0.8116, 0.0809, 0.7017], ["O", 0.4491, 0.1911, 0.9558], ["O", 0.816, 0.3883, 0.8059], ["O", 0.572, 0.241, 0.6218], ["O", 0.619, 0.6019, 0.562], ["O", 0.6477, 0.4439, 0.8624], ["O", 0.5705, 0.2011, 0.4745], ["O", 0.4706, 0.115, 0.7595], ["O", 0.9098, 0.8841, 0.4617], ["O", 0.4626, 0.8972, 0.706], ["Ta", 0.0284, 0.0462, 0.9378], ["O", 0.4069, 0.2032, 0.8422], ["Ta", 0.8141, 0.5109, 0.4852], ["O", 0.0295, 0.4539, 0.6318], ["O", 0.946, 0.7593, 0.7392], ["O", 0.6797, 0.1698, 0.9813], ["O", 0.0144, 0.2674, 0.8253], ["O", 0.0551, 0.7541, 0.8497], ["Ta", 0.4106, 0.1811, 0.9026], ["O", 0.2557, 0.723, 0.5063], ["O", 0.6982, 0.5159, 0.7502], ["O", 0.1442, 0.6253, 0.4431], ["Ta", 0.9363, 0.043, 0.5741], ["O", 0.2583, 0.093, 0.6956], ["O", 0.6397, 0.6697, 0.8851], ["O", 0.7188, 0.7165, 0.7035], ["O", 0.7002, 0.5723, 0.4499], ["O", 0.3768, 0.5131, 0.5489], ["O", 0.4272, 0.3447, 0.8971], ["O", 0.9567, 0.9408, 0.9725], ["O", 0.7753, 0.3752, 0.6035], ["Ta", 0.483, 0.6218, 0.5347], ["O", 0.5896, 0.7372, 0.9609], ["O", 0.1451, 0.2825, 0.7435], ["O", 0.4748, 0.5394, 0.925], ["Ta", 0.7261, 0.757, 0.9331], ["Ta", 0.0789, 0.3111, 0.6123], ["Si", 0.371, 0.4479, 0.9216], ["Ta", 0.8416, 0.8123, 0.7029], ["O", 0.7494, 0.5809, 0.942], ["O", 0.5981, 0.7951, 0.7768], ["Ta", 0.5104, 0.2061, 0.8029], ["O", 0.2392, 0.7675, 0.8981], ["O", 0.2647, 0.5071, 0.8966], ["O", 0.0977, 0.0643, 0.4591], ["O", 0.6533, 0.5541, 0.6388], ["O", 0.1587, 0.5063, 0.5267], ["O", 0.1078, 0.7424, 0.9719], ["O", 0.8336, 0.2776, 0.884], ["Ta", 0.1667, 0.9568, 0.7882], ["O", 0.923, 0.7412, 0.6622], ["O", 0.081, 0.156, 0.9776], ["O", 0.3045, 0.9714, 0.7606], ["O", 0.793, 0.0058, 0.855], ["O", 0.8909, 0.9138, 0.5401], ["O", 0.0938, 0.3264, 0.9005], ["Ta", 0.1277, 0.6386, 0.4995], ["O", 0.1881, 0.5323, 0.7669], ["O", 0.8329, 0.5184, 0.6849], ["O", 0.0668, 0.0781, 0.5421], ["O", 0.5699, 0.6038, 0.811], ["O", 0.3231, 0.1367, 0.475], ["O", 0.8728, 0.33, 0.9741], ["Ta", 0.8513, 0.9694, 0.8046], ["Si", 0.9037, 0.8205, 0.5055], ["O", 0.333, 0.8645, 0.452], ["O", 0.6055, 0.3867, 0.6918], ["Ta", 0.7639, 0.2421, 0.9355], ["O", 0.1813, 0.1107, 0.8154], ["Ta", 0.3941, 0.0376, 0.7192], ["O", 0.6842, 0.1585, 0.7228], ["Ta", 0.1155, 0.1604, 0.71], ["Ta", 0.2825, 0.3855, 0.5273], ["O", 0.0614, 0.5988, 0.7022], ["O", 0.2617, 0.973, 0.5257], ["Ta", 0.6383, 0.0116, 0.8785], ["O", 0.1963, 0.9907, 0.956], ["Si", 0.1438, 0.8356, 0.8712], ["O", 0.4885, 0.9672, 0.4942], ["O", 0.8724, 0.6032, 0.6072], ["O", 0.0937, 0.5104, 0.9586], ["Ta", 0.2183, 0.831, 0.9492], ["O", 0.5729, 0.4194, 0.4935], ["O", 0.4772, 0.1438, 0.6842], ["O", 0.0918, 0.0362, 0.7431], ["O", 0.8135, 0.3638, 0.4683]]}, "structure_after_r2scan": {"lattice_angstrom": [[11.782, 0.0, 0.0], [0.0, 11.782, 0.0], [0.0, 0.0, 33.76]], "sites_fractional": [["Ga", 0.9876, 0.989, 0.4327], ["In", 0.2665, 0.2773, 0.4346], ["Ga", 0.0246, 0.5379, 0.4233], ["In", 0.2618, 0.7505, 0.4192], ["Ga", 0.456, 0.0961, 0.4616], ["In", 0.7229, 0.2571, 0.4346], ["Ga", 0.5391, 0.5367, 0.4451], ["In", 0.7497, 0.7633, 0.4363], ["As", 0.1067, 0.3704, 0.3928], ["As", 0.3958, 0.1414, 0.3926], ["As", 0.1117, 0.8812, 0.3879], ["As", 0.4042, 0.6144, 0.3904], ["As", 0.6054, 0.3887, 0.3911], ["As", 0.87, 0.125, 0.3957], ["As", 0.5988, 0.8829, 0.3991], ["As", 0.8855, 0.6459, 0.3876], ["Ga", 0.9919, 0.2452, 0.3489], ["In", 0.2578, 0.0089, 0.3499], ["Ga", 0.0045, 0.7567, 0.3447], ["In", 0.2512, 0.497, 0.3495], ["Ga", 0.5061, 0.2569, 0.347], ["In", 0.7393, 0.9889, 0.3512], ["Ga", 0.5099, 0.7541, 0.3496], ["In", 0.7531, 0.5033, 0.3489], ["As", 0.1151, 0.125, 0.3054], ["As", 0.385, 0.375, 0.3054], ["As", 0.1151, 0.625, 0.3054], ["As", 0.385, 0.875, 0.3054], ["As", 0.6151, 0.125, 0.3054], ["As", 0.885, 0.375, 0.3054], ["As", 0.6151, 0.625, 0.3054], ["As", 0.885, 0.875, 0.3054], ["Ga", 0.0, 0.0, 0.2617], ["In", 0.25, 0.25, 0.2617], ["Ga", 0.0, 0.5, 0.2617], ["In", 0.25, 0.75, 0.2617], ["Ga", 0.5, 0.0, 0.2617], ["In", 0.75, 0.25, 0.2617], ["Ga", 0.5, 0.5, 0.2617], ["In", 0.75, 0.75, 0.2617], ["As", 0.1151, 0.375, 0.2181], ["As", 0.385, 0.125, 0.2181], ["As", 0.1151, 0.875, 0.2181], ["As", 0.385, 0.625, 0.2181], ["As", 0.6151, 0.375, 0.2181], ["As", 0.885, 0.125, 0.2181], ["As", 0.6151, 0.875, 0.2181], ["As", 0.885, 0.625, 0.2181], ["Ga", 0.0, 0.25, 0.1745], ["In", 0.25, 0.0, 0.1745], ["Ga", 0.0, 0.75, 0.1745], ["In", 0.25, 0.5, 0.1745], ["Ga", 0.5, 0.25, 0.1745], ["In", 0.75, 0.0, 0.1745], ["Ga", 0.5, 0.75, 0.1745], ["In", 0.75, 0.5, 0.1745], ["As", 0.1151, 0.125, 0.1309], ["As", 0.385, 0.375, 0.1309], ["As", 0.1151, 0.625, 0.1309], ["As", 0.385, 0.875, 0.1309], ["As", 0.6151, 0.125, 0.1309], ["As", 0.885, 0.375, 0.1309], ["As", 0.6151, 0.625, 0.1309], ["As", 0.885, 0.875, 0.1309], ["Ga", 0.9957, 0.0036, 0.0911], ["In", 0.2512, 0.2527, 0.0886], ["Ga", 0.9989, 0.5002, 0.0891], ["In", 0.252, 0.7489, 0.0868], ["Ga", 0.5045, 0.9957, 0.0876], ["In", 0.7417, 0.2555, 0.0857], ["Ga", 0.4999, 0.4975, 0.085], ["In", 0.7502, 0.7469, 0.0842], ["As", 0.1036, 0.3671, 0.0464], ["As", 0.3958, 0.1305, 0.0463], ["As", 0.1065, 0.88, 0.0504], ["As", 0.3783, 0.6172, 0.0411], ["As", 0.6115, 0.3766, 0.0372], ["As", 0.8714, 0.1109, 0.0484], ["As", 0.6184, 0.8813, 0.0395], ["As", 0.8928, 0.6168, 0.0425], ["Ga", 0.9797, 0.2396, 0.0067], ["In", 0.2174, 0.0445, 0.0152], ["Ga", 0.9817, 0.7723, 1.0], ["In", 0.2266, 0.4919, 0.0008], ["Ga", 0.5297, 0.2097, 0.9954], ["In", 0.7684, 0.9939, 0.9899], ["Ga", 0.4919, 0.7539, 0.001], ["In", 0.7827, 0.4699, 0.9957], ["O", 0.9999, 0.9382, 0.8075], ["O", 0.2092, 0.8866, 0.8411], ["Ta", 0.9246, 0.6383, 0.8499], ["Ta", 0.2085, 0.3584, 0.7803], ["O", 0.7483, 0.1611, 0.6378], ["O", 0.8272, 0.11, 0.7839], ["O", 0.7998, 0.8028, 0.8121], ["O", 0.2089, 0.3462, 0.5849], ["Ta", 0.9527, 0.5742, 0.6611], ["O", 0.7071, 0.9045, 0.928], ["O", 0.3281, 0.3933, 0.9655], ["O", 0.6339, 0.1728, 0.8263], ["O", 0.7865, 0.1313, 0.5585], ["Ta", 0.7354, 0.5374, 0.5928], ["O", 0.6613, 0.1285, 0.9106], ["O", 0.1667, 0.3304, 0.8324], ["O", 0.8458, 0.7247, 0.8884], ["O", 0.5577, 0.3626, 0.7875], ["O", 0.1656, 0.2555, 0.5179], ["O", 0.991, 0.5874, 0.799], ["O", 0.7724, 0.9079, 0.6693], ["Ta", 0.3725, 0.8742, 0.5066], ["Ta", 0.4985, 0.7404, 0.7378], ["Ta", 0.1055, 0.4443, 0.9053], ["O", 0.0861, 0.8744, 0.9116], ["O", 0.8773, 0.102, 0.9477], ["O", 0.2822, 0.4076, 0.4752], ["O", 0.9761, 0.2209, 0.5895], ["O", 0.3514, 0.3053, 0.7753], ["Ta", 0.0741, 0.6429, 0.7566], ["Ta", 0.8083, 0.2085, 0.8291], ["Ta", 0.1118, 0.1793, 0.8578], ["O", 0.1419, 0.7816, 0.769], ["O", 0.8405, 0.7478, 0.9723], ["Ta", 0.1745, 0.0995, 0.509], ["O", 0.6062, 0.8504, 0.856], ["O", 0.488, 0.6578, 0.4792], ["O", 0.667, 0.3614, 0.9402], ["Ta", 0.6701, 0.4661, 0.8029], ["Ta", 0.6233, 0.4969, 0.9086], ["O", 0.796, 0.5064, 0.5389], ["O", 0.627, 0.2997, 0.5409], ["O", 0.1316, 0.2274, 0.658], ["O", 0.2461, 0.1391, 0.8953], ["O", 0.9621, 0.116, 0.693], ["O", 0.9683, 0.5501, 0.4763], ["O", 0.3633, 0.8088, 0.9748], ["Ta", 0.7012, 0.2448, 0.5857], ["O", 0.8397, 0.9287, 0.7392], ["O", 0.8045, 0.7274, 0.4969], ["Ta", 0.6093, 0.2141, 0.6723], ["O", 0.0288, 0.0723, 0.8889], ["O", 0.4867, 0.0214, 0.8867], ["Ta", 0.6557, 0.5274, 0.6975], ["O", 0.9788, 0.5161, 0.8791], ["O", 0.9137, 0.0151, 0.6237], ["Ta", 0.6596, 0.7234, 0.8281], ["O", 0.4407, 0.7736, 0.5466], ["O", 0.5162, 0.5939, 0.7105], ["O", 0.4063, 0.3003, 0.5308], ["O", 0.3722, 0.7156, 0.7616], ["Si", 0.5261, 0.3183, 0.5084], ["O", 0.7785, 0.5909, 0.8265], ["O", 0.0173, 0.7582, 0.516], ["Ta", 0.8241, 0.0553, 0.6751], ["O", 0.4404, 0.1606, 0.954], ["O", 0.7912, 0.3502, 0.8069], ["O", 0.5678, 0.2357, 0.6165], ["O", 0.6113, 0.605, 0.5623], ["O", 0.6402, 0.4277, 0.8611], ["O", 0.5532, 0.2231, 0.4735], ["O", 0.4879, 0.1017, 0.761], ["O", 0.8996, 0.8904, 0.4627], ["O", 0.4656, 0.8821, 0.7087], ["Ta", 0.0302, 0.0243, 0.9423], ["O", 0.4058, 0.1823, 0.8408], ["Ta", 0.8109, 0.5272, 0.4858], ["O", 0.0238, 0.4484, 0.6327], ["O", 0.9322, 0.7192, 0.7421], ["O", 0.6765, 0.1577, 0.9843], ["O", 0.9709, 0.2102, 0.8324], ["O", 0.0583, 0.7286, 0.8529], ["Ta", 0.4006, 0.1565, 0.8999], ["O", 0.2532, 0.7282, 0.5071], ["O", 0.7094, 0.5026, 0.7499], ["O", 0.1441, 0.6285, 0.4449], ["Ta", 0.925, 0.0553, 0.5721], ["O", 0.2669, 0.0819, 0.6985], ["O", 0.6403, 0.6511, 0.8861], ["O", 0.7009, 0.6997, 0.7068], ["O", 0.6933, 0.586, 0.4511], ["O", 0.3671, 0.5205, 0.5474], ["O", 0.425, 0.3192, 0.8983], ["O", 0.956, 0.9213, 0.9768], ["O", 0.7677, 0.3791, 0.6025], ["Ta", 0.4778, 0.6238, 0.5326], ["O", 0.5982, 0.718, 0.9637], ["O", 0.1253, 0.2642, 0.744], ["O", 0.4709, 0.5192, 0.9237], ["Ta", 0.733, 0.7316, 0.9338], ["Ta", 0.0832, 0.3096, 0.6148], ["Si", 0.3695, 0.4245, 0.9218], ["Ta", 0.8303, 0.7888, 0.7063], ["O", 0.7504, 0.5583, 0.9413], ["O", 0.5976, 0.786, 0.7786], ["Ta", 0.499, 0.2164, 0.8002], ["O", 0.2445, 0.744, 0.8999], ["O", 0.2613, 0.4741, 0.8959], ["O", 0.0786, 0.0661, 0.4679], ["O", 0.6489, 0.5481, 0.64], ["O", 0.1475, 0.5151, 0.5307], ["O", 0.1227, 0.7212, 0.9775], ["O", 0.815, 0.2544, 0.8852], ["Ta", 0.167, 0.9415, 0.7893], ["O", 0.9265, 0.7362, 0.6653], ["O", 0.0834, 0.1393, 0.9808], ["O", 0.3092, 0.9628, 0.7637], ["O", 0.7768, 0.0139, 0.8484], ["O", 0.8829, 0.9193, 0.5416], ["O", 0.0797, 0.2932, 0.9043], ["Ta", 0.1237, 0.6457, 0.5011], ["O", 0.1832, 0.5105, 0.7665], ["O", 0.8321, 0.5128, 0.6854], ["O", 0.0743, 0.0545, 0.5518], ["O", 0.5708, 0.5947, 0.8107], ["O", 0.3078, 0.139, 0.4756], ["O", 0.8726, 0.3194, 0.9755], ["Ta", 0.8514, 0.9535, 0.7965], ["Si", 0.8993, 0.8264, 0.5063], ["O", 0.3316, 0.873, 0.454], ["O", 0.6152, 0.3638, 0.6908], ["Ta", 0.7661, 0.2293, 0.9373], ["O", 0.1714, 0.0932, 0.8158], ["Ta", 0.4023, 0.0239, 0.7223], ["O", 0.7091, 0.1289, 0.7065], ["Ta", 0.1174, 0.1409, 0.7093], ["Ta", 0.2661, 0.3917, 0.5301], ["O", 0.0645, 0.5856, 0.7019], ["O", 0.2711, 0.975, 0.5291], ["Ta", 0.6466, 0.9899, 0.8837], ["O", 0.1955, 0.9724, 0.959], ["Si", 0.1468, 0.8116, 0.8738], ["O", 0.4896, 0.9793, 0.4955], ["O", 0.8652, 0.6069, 0.6089], ["O", 0.0945, 0.487, 0.9562], ["Ta", 0.2232, 0.8124, 0.9505], ["O", 0.539, 0.4478, 0.4925], ["O", 0.4832, 0.1295, 0.6843], ["O", 0.0988, 0.0174, 0.7431], ["O", 0.8024, 0.3797, 0.4692]]}, "definitions": "The barrier for holes is the channel's valence edge less the insulator's, and that for electrons is the insulator's conduction edge less the channel's. By our own rule, the glass's valence edge passes over one filled level for every 20 anions, which in oxides usually puts it 0.2 to 0.7 eV under the highest, and with nitrogen can put it further. Its conduction edge passes over up to as many empty levels that are spread over fewer than ten atoms.", "run_times": ["r²SCAN and HSE06 on the channel's crystal in our DFT code (8 atoms): 279 s on 16 vCPUs (AMD EPYC).", "melt, quench and vibrations of the glass with PET-MAD, 6 runs (100 atoms): 1,555 to 1,980 s each on 4 vCPUs (AMD EPYC).", "r²SCAN relaxation of the glass in our DFT code, 6 runs (100 atoms): 198 to 371 s each on 16 vCPUs (AMD EPYC, Intel Xeon).", "levels of the glass in our DFT code, once with HSE06 and twice with dielectric-dependent PBE0, 6 runs (100 atoms): 230 to 503 s each on 16 vCPUs (AMD EPYC, Intel Xeon).", "melt and quench of the insulator on the channel with PET-MAD, 10 runs (238 atoms): 548 to 1,627 s each on 16 vCPUs (AMD EPYC, Intel Xeon).", "r²SCAN relaxation of the stack in our DFT code, 10 runs (238 atoms): 249 to 848 s each on 16 vCPUs (AMD EPYC, Intel Xeon)."]}